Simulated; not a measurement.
{"material": "Im-3m Cr(111) on P-3m1 CaCd₂Sb₂(0001)", "family": "metals on semiconductors and insulators", "design": {"substrate": "CaCd2Sb2", "film": "Cr", "fit": 1}, "method": "One abrupt interface between two stoichiometric slabs in vacuum, at 0 K, with the film strained to the substrate. Indices are on the axes of each space group's standard setting. Each crystal was relaxed beforehand in r²SCAN+rVV10 in VASP. The learned potential PET-MAD ranked its faces and endings, and with D3 chose the arrangement, and but for magnetic metals and some other magnets set the film's thinning and inner displacements and each slab's far face, which DFT holds as they are. r²SCAN+rVV10 in our DFT code (PAW, 480 eV, dipole correction) relaxed up to 6 Å on each side of the interface, and the same atoms of each slab alone, for up to three pairs of endings. The values are those of the pair with the highest work of separation less the cost of its two cuts, which is the potential's less what the bare slabs gain in DFT. Band edges are those of the unstrained bulk crystals in HSE06, plus any spin–orbit shift from r²SCAN in VASP, lined up by the atoms' potentials in each slab's middle, and followed to the interface along any field there.", "check_against_measurements": {"summary": "The barriers were compared with published measurements on 249 pairs, whatever face was measured and with a pair's two barriers related by its measured gap, and were 0.45 eV off for electrons and 0.53 for holes (root mean square), with the largest misses on wide gaps. Their differences between two substrates under one metal beat predicting none, though for electrons only narrowly without the gaps of over 5 eV, but those between two metals on one substrate didn't: they were 0.44 eV off against 0.38, though 70% of those measured at 0.2 eV or more had the right sign. The works were compared with those of 62 pairs, mostly from liquid drops on ceramics or glass and then raised by 28% (the median by which the solid metals' calculated surface energies exceed their liquids' measured surface tensions), and were 0.76 J/m² too high on average, most of all on nitrides, SiC and diamond, and their differences were worse than predicting none (1.04 against 0.54 J/m²). The dipole is unchecked. Where two metals' barriers were calculated to differ by 0.65 eV or more, the measured difference was typically a third of that, so a ranking of metals is the calculation's, and may not hold in real contacts. The 25 electron barriers that were calculated at 0.6 eV or less, with 1.5 eV or more for holes, were 0.5 eV too low on average. About a fifth of the library was added after this comparison: most of its magnets, ordered alloys and semimetals, every crystal of over 24 atoms, and those with Pr, Nd or a noble gas. Eleven electron barriers with those metals, seven of them Cr's, were then 0.77 eV off, or 0.43 without Cr on BN, which was 2.2 eV too low. Three more were stopped unfinished.", "properties": {"electron barrier": {"bar": "missed, with an error in a change of substrate of 0.63 eV, against a bar of 0.40 and 1.31 for predicting no change", "least_change_taken_as_resolved": "0.65 eV"}, "hole barrier": {"bar": "missed, with an error in a change of substrate of 0.80 eV, against a bar of 0.40 and 1.71 for predicting no change", "least_change_taken_as_resolved": "0.8 eV"}}, "failed": {"a barrier's change between two metals on one substrate": "an error of 0.44 eV, against a bar of 0.40 and 0.38 for predicting no change", "work of separation": "an error in a change of 1.04 J/m², against a bar of 0.45 and 0.54 for predicting no change"}}, "known_limit": "Against measurements of liquid metals on crystals with a gap, this method's works of separation did worse than predicting no change. They are those of ideal, clean faces, and can be many times the measured ones, above all on diamond, SiC and nitrides.", "warnings": ["r²SCAN makes chromium's moments several times too large, and its real order is a spin-density wave, so these values needn't be real chromium's.", "Chromium's calculated lattice constant is 2.3% over the measured one, so the strains aren't real chromium's.", "Nothing tests how far the two crystals would react in time, or whether this interface could be grown. Other faces, endings or oxygen contents can give very different values."], "caution": "Some of these results are doubtful; see the notes after them.", "substrate": {"formula": "CaCd2Sb2", "space_group": "P-3m1", "lattice_lengths_A": [4.666, 4.666, 7.579], "face": "(0001)", "cells_in_the_ending": 1, "outer_planes_before_relaxing": "Cd, Sb at 1.0 Å, Ca at 2.8 Å", "on_the_relaxed_bare_face": "each element's outermost atom lies at a depth of 0.0 Å for Cd, 0.6 Å for Sb and 2.5 Å for Ca", "hse06_gap_eV": 0.58, "r2scan_rvv10_gap_without_spin_orbit_coupling_eV": 0.54, "spin_orbit_coupling_included": true, "bare_ionisation_energy_eV": 4.01, "bare_electron_affinity_eV": 3.43}, "film": {"formula": "Cr", "space_group": "Im-3m", "lattice_lengths_A": [2.951, 2.951, 2.951], "face": "(111)", "cells_in_the_ending": 1, "outer_planes_before_relaxing": "Cr, Cr at 0.9 Å, Cr at 1.7 Å, Cr at 2.6 Å", "space_group_note": "The group is that without the spins. The cell was relaxed in a magnetic order of lower symmetry.", "note": "The lattice lengths are the unstrained crystal's, and the bare levels the strained film's.", "bare_work_function_eV": 3.68}, "fit": "4 cells of Cr(111) on 3 of CaCd₂Sb₂(0001), with [1-10] along [1-100], in 56.6 Å² and 101 atoms; the film is strained by −3.2% and −3.2% in the plane and +3.5% along its normal", "values": {"electron_barrier_eV": 0.31, "hole_barrier_eV": 0.27, "work_of_separation_J_per_m2": 2.02, "shortest_distance_across_A": 2.64, "interface_dipole_eV": -0.06}, "standard_errors": {}, "definitions": {"electron_barrier_eV": "The substrate's conduction edge less the Fermi level.", "hole_barrier_eV": "The Fermi level less the substrate's valence edge.", "work_of_separation_J_per_m2": "The energy to part the interface into two relaxed slabs, with the film still strained.", "shortest_distance_across_A": "The shortest distance between an atom of the substrate and one of the film.", "interface_dipole_eV": "How far joining raises the film's levels against the substrate's, from where a common vacuum level puts them."}, "search": ["the learned potential PET-MAD, with D3's dispersion, relaxed 32 placings, and has a work of separation of 2.35 J/m² for this one", "CaCd₂Sb₂ ends, before relaxing and in one cell of its face, in Cd, Sb at 1.0 Å, Ca at 2.8 Å", "Cr ends, before relaxing and in one cell of its face, in Cr, Cr at 0.9 Å, Cr at 1.7 Å, Cr at 2.6 Å", "the potential has no spin, and was given V in place of Cr", "in the search, magnetic Cr kept its bulk's structure throughout"], "other_endings": [], "bonding": "shortest distance across 2.64 Å (Cr–Cd, the film's atom first); contacts within 1.17 times their covalent radii and 0.7 Å of both atoms' shortest: Cr–Cd 30.1 per nm² at 2.64–3.17 Å, Cr–Sb 17.7 per nm² at 2.65–3.22 Å", "magnetism": ["bulk Cr is antiferromagnetic, with 2.7 µB on Cr, which came lowest from 3 collinear starts in VASP's r²SCAN before it was relaxed, by 293 meV for each magnetic atom; longer and non-collinear orders weren't tried, and the real crystal's may differ", "in our DFT code's spheres, which differ from VASP's, its magnetic atoms nearest the interface have 2.3 to 2.8 µB on Cr, against 2.8 to 3.2 µB on Cr at the bare face; inside the slab they have 2.2 to 2.3 µB on Cr", "Cr's cells are counted as magnetic ones, and its slab's moments needn't cancel", "with spins started as in the bulk, the joined cell has 2.7 µB, and its parts −0.9"], "moments_of_the_structures_atoms_bohr_magnetons": [0.0, 0.0, 0.0, 0.0, 0.0, 0.0, 0.0, 0.0, 0.0, 0.0, -0.0, 0.0, 0.01, 0.01, 0.02, 0.0, 0.0, 0.0, 0.0, 0.0, 0.0, 0.0, 0.0, 0.0, 0.0, 0.0, 0.0, -0.0, -0.01, 0.02, 0.0, 0.0, 0.0, 0.0, 0.0, 0.0, 0.0, 0.0, 0.0, 0.0, -0.0, 0.0, 0.0, -0.03, 0.01, -3.11, 2.89, -2.31, 2.46, -2.31, 2.33, -2.25, 2.24, -2.24, 2.22, -2.23, 2.22, -2.31, 2.74, -3.11, 2.89, -2.31, 2.46, -2.31, 2.33, -2.25, 2.24, -2.22, 2.24, -2.27, 2.33, -2.28, 2.73, -3.11, 2.89, -2.31, 2.46, -2.3, 2.33, -2.25, 2.24, -2.26, 2.22, -2.32, 2.29, -2.41, 2.85, -3.11, 2.89, -2.3, 2.46, -2.31, 2.33, -2.26, 2.23, -2.25, 2.27, -2.22, 2.32, -2.67, 2.76], "structure": {"cell_A": [[0.0, 8.081, 0.0], [-6.999, -4.041, 0.0], [0.0, 0.0, 48.0]], "symbols": "Cd Sb Ca Sb Cd Cd Sb Ca Sb Cd Cd Sb Ca Sb Cd Cd Sb Ca Sb Cd Cd Sb Ca Sb Cd Cd Sb Ca Sb Cd Cd Sb Ca Sb Cd Cd Sb Ca Sb Cd Cd Sb Ca Sb Cd Cr Cr Cr Cr Cr Cr Cr Cr Cr Cr Cr Cr Cr Cr Cr Cr Cr Cr Cr Cr Cr Cr Cr Cr Cr Cr Cr Cr Cr Cr Cr Cr Cr Cr Cr Cr Cr Cr Cr Cr Cr Cr Cr Cr Cr Cr Cr Cr Cr Cr Cr Cr Cr Cr Cr Cr", "substrate_atoms": 45, "positions_from_the_learned_potential_A": [[-2.33, 1.35, 7.42], [-4.67, 2.7, 7.97], [-4.67, 0.0, 9.93], [-2.33, 1.35, 11.7], [-4.67, 2.69, 12.72], [-2.33, 1.35, 14.68], [-4.67, 2.69, 15.69], [-4.67, -0.0, 17.49], [-2.33, 1.35, 19.28], [-4.67, 2.69, 20.29], [-2.33, 1.35, 22.26], [-4.66, 2.68, 23.26], [-4.58, -0.11, 25.0], [-2.96, 1.37, 27.78], [-6.44, 3.25, 27.95], [-4.67, -2.69, 7.42], [-0.0, 2.7, 7.97], [-7.0, 4.04, 9.93], [-4.67, -2.69, 11.7], [-0.0, 2.69, 12.72], [-4.67, -2.69, 14.68], [-0.0, 2.69, 15.69], [0.0, 0.0, 17.49], [-4.67, -2.69, 19.28], [-0.0, 2.69, 20.29], [-4.67, -2.69, 22.26], [-0.03, 2.75, 23.28], [-6.92, -3.93, 24.84], [-4.75, 5.31, 27.09], [-6.52, -0.72, 27.9], [-0.0, 5.39, 7.42], [-2.34, -1.34, 7.97], [-2.33, 4.04, 9.93], [-0.0, 5.39, 11.7], [-2.33, 6.73, 12.72], [-0.0, 5.39, 14.68], [-2.33, 6.73, 15.69], [-2.33, 4.04, 17.49], [-0.0, 5.39, 19.28], [-2.33, 6.73, 20.29], [-0.0, 5.39, 22.26], [-2.32, 6.72, 23.28], [-2.58, 3.59, 25.43], [-0.15, 5.31, 26.08], [-2.22, 6.73, 27.2], [-1.77, -0.74, 40.58], [-4.1, -0.74, 39.7], [-2.93, 1.28, 38.81], [-1.77, -0.74, 37.93], [-4.1, -0.74, 37.05], [-2.93, 1.28, 36.17], [-1.77, -0.74, 35.29], [-4.1, -0.74, 34.41], [-2.93, 1.28, 33.52], [-1.77, -0.74, 32.64], [-4.1, -0.74, 31.76], [-2.93, 1.28, 30.88], [-1.77, -0.74, 30.0], [-4.1, -0.74, 29.12], [-1.77, 3.3, 40.58], [-4.1, 3.3, 39.7], [-2.93, 5.32, 38.81], [-1.77, 3.3, 37.93], [-4.1, 3.3, 37.05], [-2.93, 5.32, 36.17], [-1.77, 3.3, 35.29], [-4.1, 3.3, 34.41], [-2.93, 5.32, 33.52], [-1.77, 3.3, 32.64], [-4.1, 3.3, 31.76], [-2.93, 5.32, 30.88], [-1.77, 3.3, 30.0], [-4.1, 3.3, 29.12], [-5.27, -2.76, 40.58], [-0.6, 1.28, 39.7], [-6.43, -0.74, 38.81], [-5.27, -2.76, 37.93], [-0.6, 1.28, 37.05], [-6.43, -0.74, 36.17], [-5.27, -2.76, 35.29], [-0.6, 1.28, 34.41], [-6.43, -0.74, 33.52], [-5.27, -2.76, 32.64], [-0.6, 1.28, 31.76], [-6.43, -0.74, 30.88], [-5.27, -2.76, 30.0], [-0.6, 1.28, 29.12], [-5.27, 1.28, 40.58], [-0.6, 5.32, 39.7], [-6.43, 3.3, 38.81], [-5.27, 1.28, 37.93], [-0.6, 5.32, 37.05], [-6.43, 3.3, 36.17], [-5.27, 1.28, 35.29], [-0.6, 5.32, 34.41], [-6.43, 3.3, 33.52], [-5.27, 1.28, 32.64], [-0.6, 5.32, 31.76], [-6.43, 3.3, 30.88], [-5.27, 1.28, 30.0], [-0.6, 5.32, 29.12]], "relaxed_positions_A": [[-2.33, 1.35, 7.42], [-4.67, 2.7, 7.97], [-4.67, 0.0, 9.93], [-2.33, 1.35, 11.7], [-4.67, 2.69, 12.72], [-2.33, 1.35, 14.68], [-4.67, 2.69, 15.69], [-4.67, 0.0, 17.49], [-2.33, 1.35, 19.28], [-4.67, 2.69, 20.29], [-2.33, 1.35, 22.26], [-4.65, 2.68, 23.25], [-4.57, -0.09, 25.07], [-3.1, 1.45, 27.78], [-6.33, 3.17, 28.1], [-4.67, -2.69, 7.42], [-0.0, 2.7, 7.97], [-7.0, 4.04, 9.93], [-4.67, -2.69, 11.7], [0.0, 2.69, 12.72], [-4.67, -2.69, 14.68], [0.0, 2.69, 15.69], [0.0, 0.0, 17.49], [-4.67, -2.69, 19.28], [0.0, 2.69, 20.29], [-4.67, -2.69, 22.26], [-0.02, 2.73, 23.29], [-6.91, -3.96, 24.88], [-4.74, 5.37, 27.13], [-6.54, -0.72, 28.03], [-0.0, 5.39, 7.42], [-2.34, -1.34, 7.97], [-2.33, 4.04, 9.93], [0.0, 5.39, 11.7], [-2.33, 6.73, 12.72], [0.0, 5.39, 14.68], [-2.33, 6.73, 15.69], [-2.33, 4.04, 17.49], [0.0, 5.39, 19.28], [-2.33, 6.73, 20.29], [0.0, 5.39, 22.26], [-2.32, 6.72, 23.27], [-2.57, 3.7, 25.43], [-0.1, 5.33, 26.17], [-2.15, 6.82, 27.32], [-1.76, -0.77, 40.51], [-4.09, -0.77, 39.63], [-2.93, 1.25, 38.75], [-1.76, -0.77, 37.87], [-4.09, -0.77, 36.99], [-2.93, 1.25, 36.1], [-1.76, -0.77, 35.22], [-4.09, -0.76, 34.38], [-2.93, 1.26, 33.5], [-1.75, -0.76, 32.67], [-4.1, -0.75, 31.78], [-2.94, 1.27, 30.93], [-1.77, -0.76, 30.12], [-4.03, -0.8, 29.23], [-1.76, 3.27, 40.51], [-4.09, 3.27, 39.63], [-2.93, 5.29, 38.75], [-1.76, 3.27, 37.87], [-4.09, 3.27, 36.99], [-2.93, 5.29, 36.1], [-1.76, 3.27, 35.22], [-4.09, 3.28, 34.38], [-2.92, 5.3, 33.51], [-1.75, 3.27, 32.65], [-4.09, 3.29, 31.77], [-2.93, 5.32, 30.99], [-1.74, 3.24, 30.08], [-3.89, 3.54, 29.19], [-5.26, -2.79, 40.51], [-0.59, 1.25, 39.63], [-6.43, -0.77, 38.75], [-5.26, -2.79, 37.87], [-0.59, 1.25, 36.99], [-6.43, -0.77, 36.1], [-5.26, -2.79, 35.22], [-0.59, 1.26, 34.38], [-6.42, -0.76, 33.51], [-5.26, -2.78, 32.65], [-0.59, 1.25, 31.8], [-6.42, -0.76, 30.89], [-5.29, -2.76, 30.04], [-0.71, 1.18, 29.25], [-5.26, 1.25, 40.51], [-0.59, 5.29, 39.63], [-6.43, 3.27, 38.75], [-5.26, 1.25, 37.87], [-0.59, 5.29, 36.99], [-6.43, 3.27, 36.1], [-5.26, 1.25, 35.22], [-0.59, 5.3, 34.38], [-6.42, 3.27, 33.51], [-5.26, 1.26, 32.62], [-0.57, 5.29, 31.77], [-6.41, 3.27, 30.91], [-5.22, 1.28, 29.93], [-0.82, 5.27, 29.25]], "largest_force_eV_per_A": 0.074}, "notes_on_the_results": {"warnings": ["The joined cell has rearranged, moving an atom of Cd in CaCd₂Sb₂ by 1.7 Å, and another search could end elsewhere."]}, "run_times": ["structure search with the learned potential PET-MAD and D3 (101 atoms): 123 s on 16 vCPUs (AMD EPYC).", "r²SCAN+rVV10 potentials and edges of a bulk crystal in our DFT code (5 atoms): 4 s on 16 vCPUs (AMD EPYC).", "HSE06 band edges of a bulk crystal in our DFT code (5 atoms): 7 s on 16 vCPUs (AMD EPYC).", "r²SCAN+rVV10 relaxation of a slab in our DFT code, 3 runs (45 to 101 atoms): 121 to 700 s each on 16 vCPUs (AMD EPYC, Intel Xeon).", "r²SCAN+rVV10 single point of a slab in our DFT code (101 atoms): 619 s on 60 vCPUs (Intel Xeon).", "r²SCAN+rVV10 single point of a slab in our DFT code, 2 runs (45 to 56 atoms): 57 to 67 s each on 16 vCPUs (AMD EPYC, Intel Xeon)."]}